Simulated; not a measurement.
{"step": "Ru(Me-amd)2(CO)2* → Ru(CH3NC(CH3)NCH2)(Me-amd)(CO)2* + H*", "covered_by": "NH*, 10 in the cell, or 5.9 a nm²", "abbreviations": {"Me-amd": "N,N'-dimethylacetamidinate, C4H9N2"}, "face": "Ru(10-15)", "about": "Part of a network of reactions for the thermal atomic layer deposition of Ru on itself. The slab was cut from the crystal at rev-vdW-DF2's lattice (a = 2.711, c = 4.276 Å), and is 7.2 Å thick, with its lowest 50% of atoms held. It has narrow (0001) terraces, between steps of both close-packed sorts. In rev-vdW-DF2's tests of this slab with Cl, CO and an adatom, a finer k-mesh than the energies' moved an energy of adsorption by up to 0.01 eV (0.6%), a wider cell (where the site was the same) by 0.01 eV (0.6%), and more held layers by 0.13 eV (7.0%), where the percentages are of those energies' mean size.", "method": "Plane-wave PAW DFT in our DFT code. rev-vdW-DF2 made the structures and vibrations, from starts that learned potentials proposed, and r²SCAN+rVV10, optB88-vdW and RPBE are single points on those structures. optB88-vdW is close kin to rev-vdW-DF2, so their agreement shows little. RPBE has no dispersion, so it binds large fragments too weakly, to the slab and to each other. A star marks what is adsorbed. Energies are electronic, with no zero-point energy unless they say so. PET-MAD ran with D3 dispersion. The slab is Ru100, with its lowest 50 atoms held, in a cell of 1.69 nm² by 25 Å, with a dipole correction. Its k-mesh is 2×2 shifted for structures and 2×2 shifted for energies, which are extrapolated from a Gaussian smearing of 0.2 eV. Each energy had a search for lower electronic states. rev-vdW-DF2's also tested for a magnet, and the other methods have spin only where it found one. In a bond or a structure the slab's atoms are marked (s) and the layer's (l), and z is from the slab's highest atom under the layer alone. Atoms count as bonded within 1.22 times the sum of their covalent radii plus 0.1 Å, and hollows of different stacking aren't told apart. Wavenumbers are with the slab held still, so by the reduced mass the stretch of a bond to one of its atoms is too low, by up to about half where that atom is much the lighter. The layer is held still too, so the stretch of a heavy atom's bond to one of its light atoms can be several times too low. The layer's copies are spectators, and whatever the equation names is added to them. Every structure has that same count, which stay whole on the slab but are arranged anew, and its energy is taken against the layer alone, as its own search arranged it, which needn't be the lowest way. What is added can squeeze the spectators into the rest of a small cell, which can cost more than on a wide face at this coverage. Only a metal atom that is added, bare or in a complex, may bond to spectators, and not if one of its ligands is their like. Any other bond to one counts as another species, and so as another step. Whether such a layer would form, or last at a process's temperature, isn't tested here. Each reactant and product is at its lowest found, in a cell of its own with the whole layer. But Ru(Me-amd)2(CO)2* was sought by landing the free molecule, so a lower form may lie behind a barrier. A path may pass through such a form, and the values still count from the given one.", "the_layer_alone_in_rev-vdW-DF2": {"copies_by_their_bonds": {"N to 3 Ru": 8, "N to 4 Ru": 2}}, "search": "The learned potential PET-MAD began 18 scans and 40 guesses with the bonds half made, tried tops in 112 further arrangements of the spectators, and refined the lowest. DFT tried 3 of its lowest paths, and a lower one may exist. Moves between sites, of the spectators too, are taken to be faster than the step.", "known_errors": ["Against 15 barriers of small molecules on Ru, Rh, Ir and NiAl, derived from measurements (three are those of functionals that match molecular beams, one of them RPBE), the mean absolute error was 0.41 eV (46% of the mean size) in rev-vdW-DF2, 0.50 (55%) in r²SCAN+rVV10, 0.35 (39%) in optB88-vdW and 0.16 (18%) in RPBE. On average rev-vdW-DF2 put the 7 from the gas 0.56 eV (77%) too low, the 5 splittings on the surface 0.29 eV (31%) too low and the 3 recombinations 0.28 eV (22%) too high. In rev-vdW-DF2, 29 differences between them of over 0.2 eV (0.87 on average) were 58% off, and 86% had the right sign. So rev-vdW-DF2 missed our pass mark (0.2 eV and 25%, with differences under 50% off and 85% right in sign). RPBE met it. Trends between faces are barely tested. No measured case had a halogen, a precursor or a large ligand, or was on Mo or a silicide.", "In all 26 whole reactions that were checked against tabulated enthalpies (of metal halides, carbonyls and RuO₄), all four methods put the way from the gaseous precursor to the film too far uphill, by a mean 1.6 to 1.9 eV a molecule (47% to 57% of the mean size). Their spread doesn't show this error, and how it's shared among the steps is unknown.", "That check is of clean faces. Among spectators only two values were checked, water's binding among O on Ru and CO's barrier to burning among O on Rh (with 0.44 of a layer, against the measured 0.5), and the mean absolute error was 0.18 eV (20% of the mean size) in rev-vdW-DF2, 0.33 (37%) in r²SCAN+rVV10, 0.18 (21%) in optB88-vdW and 0.27 (30%) in RPBE. These are too few for a pass.", "A lower arrangement may exist. A fragment that is no step's reactant has seldom had such a start.", "Of 161 random states and tops on covered faces, a search twice as long from another seed found one lower by over 0.1 eV for 29 (18%), by 1.12 eV at most, and only a higher one for 25. It found one for 1 of the 2 that had none.", "In 14 random cases with no spin in the narrower cells, VASP's r²SCAN+rVV10 gave the saddles' heights over their two ends within 0.008 eV of this program's on average (1.0% of their mean size), and 0.04 eV at worst."], "outcome": "The top is a saddle that was converged on DFT's forces, with a negative curvature along its mode. DFT relaxations from its two sides gave the structures before and after it. Those could stop at 0.05 eV/Å, so either may be a shelf and no true minimum.", "top_above_the_reactants_eV": {"covered": {"rev-vdW-DF2": 0.73, "r²SCAN+rVV10": 0.8, "optB88-vdW": 0.74, "RPBE": 0.65, "range": "0.15 eV, 21% of their mean size (0.07 eV without RPBE)"}, "clean": {"rev-vdW-DF2": 0.73, "r²SCAN+rVV10": 0.82, "optB88-vdW": 0.87, "RPBE": 0.93}}, "top_above_the_free_molecule_eV": {"covered": {"rev-vdW-DF2": -2.15, "r²SCAN+rVV10": -2.8, "optB88-vdW": -2.1, "RPBE": 1.96, "range": "4.76 eV, 211% of their mean size (0.70 eV without RPBE)", "signs": "differ, but only by RPBE's"}, "clean": {"rev-vdW-DF2": -4.94, "r²SCAN+rVV10": -5.62, "optB88-vdW": -4.67, "RPBE": -0.96}}, "rise_of_the_top_from_the_clean_face_eV": {"rev-vdW-DF2": 2.78, "r²SCAN+rVV10": 2.82, "optB88-vdW": 2.57, "RPBE": 2.92, "range": "0.35 eV, 13% of their mean size (0.25 eV without RPBE)", "signs": "agree"}, "entrance": "PET-MAD pressed the molecule through the layer onto the slab and lifted it off in several ways, and DFT relaxed only the highest point of the lowest one or two, with the height of its centre held and springs that keep its bonds from stretching far, which can raise it. A point whose layer then moved by over 0.8 Å is passed over, so the easiest way in may be lower. It lay 3.0 Å from the slab, and at -0.66 eV against the free molecule in rev-vdW-DF2. So no clear barrier over the gas was seen, but the potential may hide one further in.", "rates": {"about": "By transition-state theory, at kT/h over the highest in free energy of the top and the two sides, with no tunnelling, diffusion or count of equivalent paths. Where two fragments meet, a constant is per site, and is to be multiplied by both coverages. The adsorbate's atoms vibrate harmonically on a rigid slab, with imaginary modes and those under 50 cm⁻¹ raised to that, which understates the entropy of what is loosely bound. They leave out the layer's own vibrations and the entropy of its arrangements. The products apart have no energy here, so no rise to them is counted.", "°C": [200, 300, 400], "forward": {"rev-vdW-DF2_zero_point_change_to_the_top_eV": -0.15, "rev-vdW-DF2_prefactor_over_the_top_at_300_°C_per_s": "1.4e+13", "log10_rate_constant_per_s": {"rev-vdW-DF2": [6.9, 8.1, 8.9], "r²SCAN+rVV10": [6.1, 7.4, 8.4], "optB88-vdW": [6.9, 8.0, 8.9], "RPBE": [7.7, 8.8, 9.5], "range": [1.6, 1.4, 1.1], "range_without_RPBE": [0.8, 0.7, 0.5]}}, "from_the_gas": {"about": "Of an ideal gas that is trapped at every collision, and then either leaves or takes this step, on 15 sites a nm². It assumes a free way to where the path begins, which may be a ready hole in the layer, so the real chance may be orders of magnitude lower.", "collisions_per_site_and_s_at_10_Pa": [4500.0, 4100.0, 3700.0], "log10_chance_per_collision_if_the_way_in_is_free": {"rev-vdW-DF2": [0.0, 0.0, 0.0], "r²SCAN+rVV10": [0.0, 0.0, 0.0], "optB88-vdW": [0.0, 0.0, 0.0], "RPBE": [-32.3, -28.9, -26.4], "range": [32.3, 28.9, 26.4], "range_without_RPBE": [0.0, 0.0, 0.0]}}}, "in_rev-vdW-DF2": {"apart": {"Ru(Me-amd)2(CO)2*": "Ru to 2 Ru; N to 1 Ru (×3); C to 1 Ru (×3); N to 2 Ru; O to 1 Ru"}, "along_the_path": {"before": {"eV_against_the_top_on_the_structures_mesh": -0.57, "parting_C28–H30_Å": 1.11, "bonded": "Ru to 2 Ru; N to 1 Ru (×4); C to 1 Ru (×2); H to 1 Ru; O to 1 Ru"}, "top": {"eV_against_the_top_on_the_structures_mesh": 0.0, "parting_C28–H30_Å": 1.49, "bonded": "Ru to 2 Ru; N to 1 Ru (×4); C to 1 Ru (×3); H to 1 Ru; O to 1 Ru"}, "after": {"eV_against_the_top_on_the_structures_mesh": -0.38, "parting_C28–H30_Å": 2.24, "bonded": "Ru to 2 Ru; N to 1 Ru (×4); C to 1 Ru (×3); H to 3 Ru; O to 1 Ru"}}, "at_the_top": {"bonds_to_the_slab_Å": {"Ru1–Ru(s)": [2.7, 2.77], "N6–Ru(s)": [2.1], "C7–Ru(s)": [2.21], "N12–Ru(s)": [2.04], "N21–Ru(s)": [2.07], "N27–Ru(s)": [2.23], "C28–Ru(s)": [2.34], "H30–Ru(s)": [1.73], "C32–Ru(s)": [2.08], "O33–Ru(s)": [2.16]}, "own_bonds_Å": {"Ru1–N6": 2.08, "C2–N6": 1.46, "N6–C7": 1.4, "C7–C8": 1.5, "Ru1–N12": 2.39, "C7–N12": 1.43, "N12–C13": 1.46, "C17–N21": 1.46, "N21–C22": 1.32, "C22–C23": 1.51, "Ru1–N27": 2.27, "C22–N27": 1.39, "N27–C28": 1.49, "Ru1–C32": 1.92, "C32–O33": 1.24, "Ru1–C34": 1.86, "C34–O35": 1.17}, "bader_charge_e": -1.28, "bader_charges_e": {"Ru1": 0.81, "C2": 0.34, "N6": -1.0, "C7": 0.6, "C8": 0.02, "N12": -0.99, "C13": 0.32, "C17": 0.34, "N21": -1.1, "C22": 0.93, "C23": 0.02, "N27": -1.0, "C28": 0.11, "C32": 0.57, "O33": -1.14, "C34": 0.82, "O35": -1.15}, "work_function_eV": {"the_layer_alone": 3.76, "with_it": 3.48}, "wavenumbers_cm-1": "913i 53 68 82 97 102 132 137 142 152 166 175 184 198 211 221 224 229 242 252 257 263 281 290 295 299 304 318 345 371 396 412 426 430 471 480 490 507 515 520 535 546 563 596 602 633 737 774 846 889 903 984 994 996 1021 1061 1064 1077 1091 1096 1104 1117 1131 1134 1193 1221 1284 1298 1337 1346 1372 1375 1387 1393 1406 1414 1418 1420 1424 1431 1434 1443 1447 1454 1470 1482 1628 1885 2861 2898 2902 2904 2921 2931 2949 2957 2958 2974 3012 3012 3017 3022 3024 3049 3082", "to_the_nearest_spectators_Å": ["H9–H(l) 1.94", "H20–H(l) 1.96", "H4–H(l) 2.21"], "structure_Å": "Ru1 0.00 0.00 1.73; C2 0.69 -2.82 2.83; H3 0.34 -2.59 3.85; H4 1.73 -2.49 2.73; H5 0.64 -3.91 2.65; N6 -0.11 -2.07 1.86; C7 -1.49 -2.29 1.74; C8 -2.18 -3.40 2.48; H9 -1.54 -4.28 2.56; H10 -3.12 -3.68 1.98; H11 -2.42 -3.08 3.52; N12 -2.15 -1.03 1.60; C13 -3.49 -0.90 2.16; H14 -3.88 0.09 1.91; H15 -4.19 -1.64 1.71; H16 -3.48 -1.02 3.26; C17 -3.44 2.52 2.77; H18 -3.43 3.55 3.17; H19 -3.34 1.81 3.61; H20 -4.42 2.36 2.31; N21 -2.40 2.32 1.76; C22 -1.14 2.46 2.14; C23 -0.83 2.98 3.53; H24 0.22 2.84 3.79; H25 -1.44 2.46 4.28; H26 -1.06 4.05 3.59; N27 -0.11 2.22 1.24; C28 1.13 3.01 1.53; H29 1.85 2.41 2.10; H30 1.08 3.53 0.13; H31 0.88 3.94 2.05; C32 1.76 0.05 0.96; O33 2.86 0.34 1.43; C34 0.53 0.21 3.50; O35 0.97 0.32 4.58; Ru(s) 0.89 -0.41 -0.87; Ru(s) -1.77 -0.37 -0.28; Ru(s) -0.39 -2.63 -0.15; Ru(s) -2.96 2.12 -0.22; Ru(s) -0.51 1.91 -0.92; Ru(s) 2.80 3.69 0.04; Ru(s) 4.18 1.29 0.01; H(l) -1.75 -5.01 0.77; H(l) -5.68 2.14 0.83; H(l) 2.96 -3.86 1.51"}}, "notes": ["In RPBE the reactant lies above the free molecule at this structure, so barriers and rates from that state mean little there."], "doubts": ["Some of these results are doubtful; see the notes after them."], "notes_on_the_results": {"doubts": ["In rev-vdW-DF2 1 of 4 starts of Ru(Me-amd)2(CO)2* on the clean face didn't stay as they were. The lowest of those became Ru(Me-amd)(CO)2* + Me-amd*, 0.19 eV below the given state, which may be short-lived."]}, "run_times": ["a search for a fragment's layers with the learned potential PET-MAD (170 atoms): 4,888 s on 16 vCPUs (AMD EPYC).", "anneals by molecular dynamics, and relaxations with a learned potential, and not DFT (120 atoms): 128 s on one shared H100.", "relaxations with a learned potential, and not DFT (120 atoms): 1 s on one shared H100.", "rev-vdW-DF2 relaxation of a slab in our DFT code, 5 runs (120 atoms): 185 to 548 s each on 16 vCPUs (AMD EPYC, Intel Xeon).", "rev-vdW-DF2 single point on a slab in our DFT code, with a search for lower electronic states, 4 runs (120 to 155 atoms): 63 to 2,088 s each on 16 vCPUs (AMD EPYC, Intel Xeon).", "a search for a fragment's poses with the learned potential PET-MAD (135 atoms): 2,408 s on 16 vCPUs (AMD EPYC).", "a search for a step's saddles with the learned potential PET-MAD, 2 runs (135 to 155 atoms): 2,302 to 2,768 s each on 16 vCPUs (Intel Xeon).", "a search for a fragment's poses among spectators with the learned potential PET-MAD (155 atoms): 2,909 s on 16 vCPUs (Intel Xeon).", "rev-vdW-DF2 search for a saddle and its ends in our DFT code, with the learned potential PET-MAD choosing the steps (155 atoms): 2,664 s on 16 vCPUs (Intel Xeon).", "r²SCAN+rVV10 single point on a slab in our DFT code, with a search for lower electronic states, 2 runs (120 to 155 atoms): 257 to 965 s each on 16 vCPUs (AMD EPYC, Intel Xeon).", "optB88-vdW single point on a slab in our DFT code, with a search for lower electronic states, 2 runs (120 to 155 atoms): 94 to 132 s each on 16 vCPUs (AMD EPYC, Intel Xeon).", "RPBE single point on a slab in our DFT code, with a search for lower electronic states, 2 runs (120 to 155 atoms): 59 to 91 s each on 16 vCPUs (AMD EPYC, Intel Xeon).", "rev-vdW-DF2 force constants of an adsorbate by finite differences in our DFT code, 6 runs (155 atoms): 1,384 to 3,961 s each on 16 vCPUs (AMD EPYC, Intel Xeon)."]}